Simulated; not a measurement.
{"formula": "ZrFe4P2", "space_group": "P4_2/mnm", "property": "dilute substitutional solute", "of": {"solute": "La"}, "method": {"name": "r²SCAN supercell, relaxed in a fixed cell and corrected for its strain", "program": "dft", "known_error": "In pure non-magnetic metals, plain r²SCAN missed 22 measured heats of solution by 0.13 eV on average and up to 0.5, 32 changes of volume by 0.6 Å³ and up to 3.8, with transition metals' the worst, and 18 bindings with a vacancy by 0.07 eV and up to 0.2, and all three heats at saturation were 0.3 to 0.7 eV too high; no compound was checked; no magnet was checked in this functional."}, "notes": ["One atom of La took the place of one of Zr or Fe or P in a ferromagnetic supercell of 56 atoms that repeats every 9.9 Å, and the atoms were relaxed in the fixed cell. Each of three unlike sites was calculated.", "The remaining notes are on the crystal's structure and ground state.", "r²SCAN can give a metal moments that are too large, or that the real one lacks, and can choose the wrong order."], "values": {"replaces": "Zr", "heat_of_solution_from_its_element_eV": -1.13, "chemical_potential_of_the_replaced_atom_for_that_heat_from_its_element_eV": -2.09, "heat_of_solution_at_saturation_eV": 1.4, "change_of_volume_Å3_per_solute_atom": 14.1}, "structure": {"cell": {"a": 7.029, "c": 3.637}, "sites": [["Zr", "2a", 0, 0, 0], ["Fe", "8i", 0.1598, 0.5898, 0], ["P", "4f", 0.289, 0.289, 0]], "relaxed_in": "r²SCAN", "starting_structure": "a calculated one from the Materials Project"}, "ground_state": {"method": "r²SCAN", "program": "dft", "energy_above_hull_meV_per_atom": 0, "magnetic_order": "ferromagnetic"}, "notes_on_the_results": {"notes": ["Its heat of solution on Zr is −1.13 eV, counted from double hcp La (space group P6_3/mmc), so dissolving it gives off heat. That is for the growth of the host that favours the solute most, with a chemical potential, counted from the element at 0 K, of −2.09 eV for Zr, in equilibrium with elemental Fe and solid ZrFe₅P₃ from our own calculations. The heat would be 3.94 eV on Fe and 5.29 eV on P, in the growth that favours each. So those differences needn't be site preferences. The La prefers the site of Zr to that of Fe by 5.10 eV where the host is grown poorest in Zr, the site of Zr to that of Fe by 5.01 eV where it is poorest in Fe, and the site of Zr to that of Fe by 4.91 eV where it is poorest in P. At saturation the heat on Zr is 1.40 eV, with chemical potentials, counted from the elements at 0 K, of −2.52 eV for La and −2.09 eV for Zr, in equilibrium with elemental Fe, solid ZrFe₅P₃ from our own calculations and solid LaP from the Materials Project. That heat depends on how stable solid ZrFe₅P₃ really is, for which only a predicted structure was used. The higher the heat at saturation, the less dissolves.", "With the La on Zr, relaxing moves the nearest atoms: 6 P by 0.08 Å outwards; 12 Fe by 0.04 Å outwards. The La stays on the site, and as nearest neighbours has 6 P at 2.86 to 2.95 Å and 12 Fe at 3.12 Å. By the cell's stress and the host's bulk modulus, each atom of La would swell the crystal by 14.1 Å³, or 109% of a mean atom's volume. For the fixed cell's strain, 0.09 eV has been taken off its energy there. For a large misfit, larger cells changed the heats by up to 0.2 eV in our three tests, and may change them by more. The La has next to no moment. It changes the crystal's net moment by −0.09 μB.", "On Fe the La would change the volume by +22.5 Å³, has next to no moment, and has 6 Fe at 2.43 to 2.79 Å and 3 P at 2.72 Å. On P it would change the volume by +15.7 Å³, has a moment of 0.19 μB against the host's, and has 6 Fe at 2.51 to 2.56 Å and 2 Zr at 2.91 Å.", "No site between the atoms was calculated. Each cell was relaxed again after the La had been pushed 0.3 Å off its place, so that no symmetry could hold it. That gained no more than 0.02 eV. A lower form may still have been missed. Zero-point motion and the entropy of vibrations are left out."]}, "run_times": {"this_property": ["Choice of a supercell: 1 s on 16 vCPUs (Intel Xeon).", "r²SCAN single point, 6 runs (spin-polarised): from 19 s (14 atoms, 800 k-points) to 6.5 min (56 atoms, 200 k-points) on 16 vCPUs, summing to 16 min.", "r²SCAN relaxation in a fixed cell, 9 runs (56 atoms, 3×3×3 k-mesh, spin-polarised): from 42 s (4 steps) to 3.7 min (7 steps) on 16 vCPUs (AMD EPYC), summing to 21 min.", "Together these used 9.9 vCPU-hours.", "Its runs, timed or not, include those on the perfect crystal, but not any shared ones behind its elements' energies and its competing phases."]}}